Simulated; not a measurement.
{"formula": "FeCoNi3", "space_group": "Cmcm", "property": "orbital make-up of the electronic states", "method": {"name": "r²SCAN, with Löwdin's projections of the states", "program": "our DFT code", "known_error": "In our tests on 61 crystals, our DFT code and VASP agreed within 0.05 eV on a centre and 1 point on a share nine times in ten, but another choice of orbitals often changes a share by 10 to 60% of itself, and typically moves a centre by 0.1 eV, or by 0.3 for an early metal's d and 0.7 for a metal's p."}, "notes": ["Our DFT code projects the states on free atoms' orbitals, made orthogonal by Löwdin's method, and our own script averages over energy, so counts and shares are approximate.", "A shell's centre is the mean energy of the middle 80% of its filled states, over all its element's atoms, and its marks are the means around their 10% and 90% points. Its count includes its share of the bonds, so a formally empty shell has one too.", "Energies are from the Fermi level, and states are counted down to −12 eV. A shell may have gaps between its marks, so its centre is a mean and needn't be a level. Weight in a distant band can pull a mark far out, and the centre too.", "Densities of states are of both spins, and are converged to about 5%, except beside narrow peaks and in dips. Those at the Fermi level are averaged over about 0.1 eV, so beside a steep edge they take in its tail.", "The rest of the states lies in shells that aren't named, such as most elements' outer s, or in no orbital, as between the atoms. Most metals' empty p shells aren't projected on, so their neighbours' counts and shares take in part of that weight.", "The remaining notes are on the crystal's structure and ground state.", "r²SCAN puts the magnetic metals Cr, Fe and Co too low in energy beside many of their compounds, so one that has been made can seem unstable, most of all where that element is among its competing phases.", "r²SCAN can give a metal moments that are too large, or that the real one lacks, and can choose the wrong order."], "structure": {"cell": {"a": 3.563, "b": 17.365, "c": 3.497}, "sites": [["Fe", "4c", 0, 0.1496, 0.25], ["Co", "4c", 0, 0.9508, 0.25], ["Ni", "4c", 0, 0.3508, 0.25], ["Ni", "4c", 0, 0.5494, 0.25], ["Ni", "4c", 0, 0.7496, 0.25]], "relaxed_in": "r²SCAN", "starting_structure": "a calculated one from the Alexandria database"}, "values": {"filled_shells": {"Fe 3d": {"electrons_per_atom": 6.6, "centre_eV": -3.42, "lower_mark_eV": -5.3, "upper_mark_eV": -1.2}, "Co 3d": {"electrons_per_atom": 7.7, "centre_eV": -2.87, "lower_mark_eV": -5.0, "upper_mark_eV": -0.9}, "Ni 3d": {"electrons_per_atom": 8.8, "centre_eV": -2.39, "lower_mark_eV": -4.4, "upper_mark_eV": -1.0}}, "states_at_the_fermi_level_per_eV_per_atom": 0.6, "mean_states_per_eV_per_atom_in_ranges_from_the_fermi_level": {"−1.5 to 0 eV": 1.39, "−0.3 to 0 eV": 0.64, "0 to 0.3 eV": 0.67, "0 to 1.5 eV": 0.93}, "shares_at_the_fermi_level_percent": {"Ni 3d": 43, "Co 3d": 30, "Fe 3d": 11, "the rest": 16}, "states_at_the_fermi_level_per_eV_per_atom_of_its_element": {"Fe 3d": 0.33, "Co 3d": 0.91, "Ni 3d": 0.42}}, "ground_state": {"method": "r²SCAN", "program": "our DFT code", "energy_above_hull_meV_per_atom": 25, "magnetic_order": "ferromagnetic"}, "notes_on_the_results": {"notes": ["Within 1.5 eV of the Fermi level the density of states, per eV and atom and averaged over about 0.1 eV, is highest (3.30) at −1.35 eV. Within 1.5 eV of the Fermi level it is lowest (0.60) at the Fermi level."]}, "run_times": {"this_property": ["Our DFT code, r²SCAN single point with density of states (10 atoms, 10×10×10 k-mesh, 19×19×19 k-mesh for the density of states, spin-polarised): 2.1 min on 16 vCPUs (AMD EPYC)."]}}